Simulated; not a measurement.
{"formula": "BaSr2PbS4", "space_group": "Imma", "property": "Bader charges", "method": {"name": "r²SCAN+rVV10, with Bader's analysis of the density", "program": "our DFT code", "known_error": "In our tests on over 100 crystals, our DFT code's and VASP's mean charges of an element differed by 0.01 e in the median, and by about 0.3 e at most, in perchlorates, where our DFT code's match a calculation with all the electrons."}, "notes": ["Sites are numbered by element in the order of the structure's list, and are given only where an element's atoms differ by 0.05 e or more.", "A Bader charge is not an oxidation state: in a salt it's usually smaller, and in an alloy it also counts how the atoms share the space.", "Our own script averages the atoms' charges, and gives any maximum of the density on a bond between two like atoms of a non-metal or metalloid to those atoms.", "The values leave out spin–orbit coupling.", "The remaining notes are on the crystal's structure and ground state.", "The gap in r²SCAN+rVV10 is typically 20 to 30% too narrow, by our tests.", "With spin–orbit coupling a gap in r²SCAN+rVV10 is usually too narrow, so it needn't be nearer the real one than the gap without."], "values": {"mean_charges_e": {"Ba": 1.45, "Sr": 1.52, "Pb": 1.05, "S": -1.39}, "charges_of_unlike_sites_e": {"S1": -1.41, "S2": -1.36}, "mean_basin_volumes_Å3": {"Ba": 26.1, "Sr": 19.1, "Pb": 26.2, "S": 34.1}}, "structure": {"cell": {"a": 8.622, "b": 8.634, "c": 12.19}, "sites": [["Ba", "4c", 0.25, 0.25, 0.25], ["Sr", "4a", 0, 0, 0], ["Sr", "4d", 0.25, 0.25, 0.75], ["Pb", "4b", 0, 0, 0.5], ["S", "8h", 0, 0.0101, 0.7509], ["S", "8i", 0.2483, 0.25, 0.9951]], "relaxed_in": "r²SCAN+rVV10", "starting_structure": "a calculated one from the Alexandria database"}, "ground_state": {"method": "r²SCAN+rVV10", "program": "our DFT code", "energy_above_hull_meV_per_atom": 24, "magnetic_order": "none"}, "run_times": {"this_property": ["Our DFT code, r²SCAN+rVV10 single point with Bader charges (16 atoms, 108 k-points): 18 s on 16 vCPUs (Intel Xeon)."]}}